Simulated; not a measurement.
{"formula": "Cu2Al6O5(BO3)4", "space_group": "Cm", "property": "magnetic ground state among collinear orders", "method": {"name": "r²SCAN+U (U = 3 eV on Cu)", "program": "dft", "known_error": "It can choose the wrong order, or give one to a crystal that really has none, and on three antiferromagnets of divalent Cu in our tests, r²SCAN with a U made the strongest coupling 1.3 to 1.9 times the measured one. Its competing phases and elements may have used one too. Put on one zero, their energies agreed within 0.13 meV per atom in nine of ten, but about one magnetic run in fifty ended in another state."}, "notes": ["The moments are spins alone, and a site's is that within a sphere whose radius is about 0.4 of its atom's shortest bond.", "A label such as Cu1 counts that element's sites, in the structure's order.", "In our tests on ten oxides and oxychlorides of divalent Cu, the gap in r²SCAN with a U missed measured ones by 0.4 eV on average, and was from 1.0 too narrow to 0.4 too wide."], "caution": "Some of these results are doubtful; see the notes after them.", "structure": {"cell": {"a": 14.792, "b": 5.673, "c": 10.577, "beta": 134.37}, "sites": [["Cu", "2a", 0, 0, 0], ["Cu", "2a", 0.1572, 0, 0.9465], ["Al", "2a", 0.2127, 0, 0.3721], ["Al", "2a", 0.3705, 0, 0.3188], ["Al", "4b", 0.4323, 0.2509, 0.1538], ["Al", "4b", 0.4402, 0.2485, 0.6638], ["B", "2a", 0.4189, 0, 0.8988], ["B", "2a", 0.6814, 0, 0.8902], ["B", "2a", 0.6876, 0, 0.4189], ["B", "2a", 0.9448, 0, 0.4173], ["O", "2a", 0.0432, 0, 0.2302], ["O", "2a", 0.2047, 0, 0.1951], ["O", "2a", 0.3346, 0, 0.1083], ["O", "2a", 0.3969, 0, 0.5156], ["O", "2a", 0.4261, 0, 0.7749], ["O", "2a", 0.5591, 0, 0.2869], ["O", "2a", 0.8111, 0, 0.0338], ["O", "2a", 0.9408, 0, 0.5416], ["O", "2a", 0.9735, 0, 0.7998], ["O", "4b", 0.1146, 0.2952, 0.8182], ["O", "4b", 0.2533, 0.2875, 0.4841], ["O", "4b", 0.4164, 0.2046, 0.964], ["O", "4b", 0.444, 0.2883, 0.3509]], "relaxed_in": "r²SCAN+U (U = 3 eV on Cu)", "starting_structure": "a calculated one from the Materials Project"}, "values": {"magnetic_order": "antiferromagnetic", "kind_of_order_is_decided_in_this_method": true, "net_moment_μB_per_formula_unit": 0.0, "site_moments_μB": {"Cu1": [0.72, -0.72], "Cu2": [0.72, -0.72], "O1": [0.06, -0.06], "O2": [0.04, -0.04], "O3": [0.06, -0.06], "O9": [0.15, -0.15], "O10": [0.03, -0.03]}, "list_of_orders": [{"order": "the ground state's order (spins opposed in none of the Cu1–Cu2 pairs at 2.75 Å, half at 5.48 Å and half of the Cu1–Cu1 pairs at 8.08 Å)", "energy_meV_per_magnetic_atom": -2.6}, {"order": "spins opposed in none of the Cu1–Cu2 pairs at 2.75 Å, none at 5.48 Å and all of the Cu1–Cu1 pairs at 8.08 Å", "energy_meV_per_magnetic_atom": 0.0}, {"order": "parallel spins", "energy_meV_per_magnetic_atom": 0}, {"order": "spins opposed in all of the Cu1–Cu2 pairs at 2.75 Å, half at 5.48 Å and half of the Cu1–Cu1 pairs at 8.08 Å", "energy_meV_per_magnetic_atom": 3.2}]}, "ground_state": {"method": "r²SCAN+U", "program": "dft", "energy_above_hull_meV_per_atom": 8}, "notes_on_the_results": {"notes": ["By their coarse meshes of k-points, the list's energies can be several meV off.", "Spins are parallel out to 2.75 Å, and opposed in half of the Cu1–Cu2 pairs at 5.48 Å and in all of the Cu1–Cu1 pairs at 5.67 Å. The spins form alternating (112) layers, 2.6 Å apart.", "This is the lowest state found from 11 collinear starts. The list's distances and energies, per Cu, are from rougher runs with fewer k-points, on the structure relaxed from parallel spins. With the full k-points, and relaxed only where that promised a gain, this state lies 2.6 meV per Cu below parallel spins. Relaxing this order promised next to no gain, so its structure is the one to which the parallel start relaxed. The list leaves out further states, from 0.0 up.", "The electrons with a U may settle in several states, and this is the lowest that a search found in this cell."]}}